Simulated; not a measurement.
{"material": "amorphous SiO₂/largely crystalline HfO₂ with an oxide layer of 75% Nb and 25% Ca", "family": "dipole layers between amorphous silica and largely crystalline hafnia", "design": {"dopant": "Ca", "codopant": "Nb", "share": 75}, "added_cations_1e14_per_cm2": {"Ca": 1.81, "Nb": 5.44}, "method": "Learned potentials made this structure. NEP89 quenched the two films, and PET-MAD relaxed them, and then, with every mass set to 25 u, melted the middle of the stack at 5000 K, held it at 3200 K for 4.5 ps, cooled it to 1400 K in 9 ps and then to 100 K, and relaxed it. r²SCAN at 500 eV (PAW, Γ point, dipole correction) then relaxed it for up to 12 steps, towards 0.12 eV/Å. Atoms tagged 0 stayed where the potentials put them, and those tagged 2 moved as one body. The undoped stacks' and crystalline oxides' values were calculated beforehand in the DFT code, with the same PAW files. A threshold shift is the vacuum step of a blank, which is the same stack with a layer of HfO₂, less this stack's.", "check_against_measurements": "This method missed its check: for six elements, differences between mean shifts were 0.32 V off, where 0.25 was allowed and predicting no change gives 0.44. That supports a large change's direction, and not its size. The other quantities are unchecked. No measured shift was compared for Ca. No measured shift was compared for Nb.", "limits": "There is no silicon channel, gate metal or fixed charge, and the layer was put at the interface by hand. The potentials have no explicit long-range electrostatics. PET-MAD's energies favour large dipoles more than r²SCAN's do, so it probably exaggerates differences between layers. The slab's free faces can set its gap. The melt's height is fixed by an assumed volume for each oxide, which the added thickness mostly repeats.", "note": "This is one small glass. Its step scatters from glass to glass by 0.6 to 1.2 V, depending on the layer, so only the mean of many is a prediction. A state's shares are as the DFT code divides it among the atoms, and another division would give other shares.", "zero_of_the_shifts": "The blank only adds HfO₂ to HfO₂, which should shift nothing, yet its vacuum step lies 0.26 ± 0.05 V from that of the stack with no layer, for an unknown cause. So the zero of these shifts is unsure by about that much, and those from the blank were mostly more negative than the measured ones.", "threshold_shift_of_all_cells_V": {"mean": -0.289, "standard_error": 0.073, "cells": 126, "mean_from_the_stack_with_no_layer": -0.029}, "r2SCAN": {"vacuum_step_hafnia_less_silica_eV": -1.466, "slab_gap_eV": 3.286, "highest_filled_state_shares": {"Si": 0.04, "O": 0.94, "Hf": 0.0, "Nb": 0.0, "Ca": 0.02}, "lowest_empty_state_shares": {"Si": 0.01, "O": 0.29, "Hf": 0.02, "Nb": 0.68, "Ca": 0.0}, "threshold_shift_V": 0.061, "largest_force_left_eV_per_angstrom": 0.08, "dopants": {"Ca": {"effective_coordination_number": 4.46, "oxygen_bond_angstrom": 2.294, "share_of_its_oxygens_on_Si": 0.33, "share_of_its_oxygens_on_Hf": 0.56}, "Nb": {"effective_coordination_number": 4.38, "oxygen_bond_angstrom": 1.905, "share_of_its_oxygens_on_Si": 0.14, "share_of_its_oxygens_on_Hf": 0.55}}, "Si_O_Si_bridges": 46, "oxygens_on_one_Si": 5, "O_O_bonds": 0}, "structure_from_the_learned_potentials": {"cell_angstrom": [10.5, 10.5, 29.0], "elements": "Si O Si O O Si Si O Si O O O O Si O Si O O O O Si O Si O O Si Si Si O O O O Si O O Si O O O Si O O O Si O Si O O O O O O O Si Si O O O O O O O Si Si Si O Si O O Si O O O Hf O O O Hf Hf O Hf O O O O O O O O O O Hf O O O Hf O O O Hf O O O O O Hf O O O Hf O Hf O Hf Hf O Hf O O O O O Hf Hf O Hf Hf O O O Hf O Hf Hf O O Hf O O O Hf O Hf Hf Nb O O Nb Nb O O O Nb O O Nb O O Nb O O O Ca O O O Ca O O", "tags": "0000110001101111111110100001111010101101010011010100110011100000000011001221112122121221222111111121221122212212212212111222111122122112212221111111111111111111111111111", "positions_angstrom": [[4.75, 7.036, 8.439], [2.42, 5.132, 5.694], [0.911, 1.338, 5.958], [9.968, 1.146, 5.189], [8.107, 0.875, 11.85], [7.358, 5.654, 9.096], [4.015, 5.354, 6.071], [6.361, 6.863, 8.649], [9.177, 10.267, 5.622], [0.054, 8.179, 9.938], [5.452, 1.133, 11.975], [8.077, 5.046, 7.792], [1.418, 4.279, 12.313], [3.858, 0.919, 11.881], [6.534, 4.581, 10.065], [0.078, 8.495, 11.562], [2.797, 4.478, 10.239], [9.268, 7.66, 12.119], [4.425, 0.308, 8.91], [2.2, 8.986, 8.907], [1.608, 4.688, 9.204], [4.184, 5.686, 7.68], [3.613, 9.498, 9.523], [8.884, 2.545, 7.904], [4.571, 6.675, 5.283], [6.017, 2.934, 6.046], [1.333, 4.062, 6.287], [6.702, 0.42, 11.183], [1.372, 7.98, 12.402], [6.89, 6.254, 11.979], [3.291, 0.576, 13.379], [9.097, 10.41, 7.262], [0.024, 3.93, 11.524], [2.568, 8.235, 5.302], [3.254, 3.442, 13.542], [8.727, 3.839, 6.931], [10.422, 10.106, 11.84], [6.79, 1.204, 9.708], [7.56, 3.459, 5.842], [8.547, 6.322, 11.602], [10.188, 4.301, 6.294], [6.702, 3.863, 12.806], [1.618, 2.688, 5.452], [0.97, 7.788, 8.655], [1.431, 6.262, 8.786], [9.614, 0.92, 11.304], [4.386, 8.223, 7.379], [10.218, 2.351, 11.788], [6.209, 0.022, 7.298], [9.716, 0.802, 9.693], [0.701, 8.116, 7.12], [10.209, 9.089, 5.102], [0.231, 4.172, 9.924], [3.055, 3.868, 11.82], [6.171, 10.5, 5.668], [0.667, 1.459, 7.558], [8.528, 6.311, 9.983], [4.491, 4.872, 11.868], [4.292, 7.906, 9.781], [5.818, 1.536, 5.207], [7.659, 10.104, 5.092], [1.819, 3.884, 7.808], [4.148, 8.184, 5.756], [5.887, 1.155, 8.408], [1.2, 8.951, 5.816], [4.926, 4.071, 5.654], [9.696, 1.158, 8.148], [5.078, 9.391, 5.167], [9.34, 4.94, 12.03], [6.084, 4.793, 11.635], [1.77, 10.483, 5.828], [5.759, 2.565, 7.617], [1.442, 7.792, 20.236], [4.295, 2.545, 23.483], [0.295, 9.549, 21.895], [6.739, 4.34, 20.266], [3.89, 2.222, 18.74], [5.547, 9.435, 19.771], [6.961, 7.795, 22.381], [1.359, 9.493, 18.228], [4.298, 6.044, 23.482], [3.152, 0.796, 23.905], [9.531, 0.742, 19.615], [5.594, 7.794, 23.853], [0.323, 7.119, 15.135], [0.297, 6.047, 21.895], [5.546, 9.548, 21.897], [1.63, 6.038, 18.348], [0.342, 4.295, 23.85], [8.071, 2.545, 22.092], [8.073, 6.046, 22.09], [2.764, 4.241, 18.472], [4.207, 7.713, 19.86], [9.449, 7.976, 19.557], [4.212, 4.401, 19.88], [5.35, 6.059, 19.722], [9.516, 0.968, 16.262], [1.549, 0.802, 20.224], [8.402, 4.296, 23.903], [0.162, 6.05, 19.725], [5.543, 2.546, 21.896], [3.153, 7.796, 23.904], [2.937, 3.856, 16.441], [9.447, 5.95, 17.991], [0.292, 2.544, 21.892], [9.547, 2.544, 23.48], [3.151, 4.296, 23.908], [6.948, 9.46, 18.336], [5.593, 4.294, 23.852], [9.55, 9.544, 23.483], [6.728, 2.773, 18.217], [9.546, 6.044, 23.48], [0.345, 0.796, 23.852], [8.012, 4.335, 18.507], [1.71, 4.296, 22.379], [2.823, 9.546, 22.093], [2.555, 0.785, 18.336], [5.546, 6.045, 21.895], [6.806, 6.006, 18.306], [6.724, 7.735, 20.247], [1.462, 4.283, 20.196], [8.404, 0.797, 23.907], [4.297, 9.546, 23.482], [6.96, 0.796, 22.382], [4.141, 7.733, 14.134], [0.161, 9.592, 19.827], [7.878, 7.709, 18.298], [1.215, 9.669, 14.723], [2.82, 2.546, 22.094], [2.824, 6.044, 22.093], [5.51, 2.669, 19.778], [5.593, 0.797, 23.854], [1.71, 0.795, 22.378], [2.736, 7.84, 18.439], [4.111, 6.053, 17.836], [8.072, 9.546, 22.099], [1.712, 7.795, 22.379], [3.93, 9.849, 18.666], [8.403, 7.793, 23.907], [0.344, 7.797, 23.851], [6.959, 4.295, 22.379], [8.601, 7.81, 16.455], [2.031, 7.829, 14.307], [0.062, 2.564, 19.708], [9.594, 2.713, 15.909], [2.928, 7.903, 16.398], [3.48, 10.005, 11.098], [9.454, 6.242, 15.92], [7.168, 4.457, 14.588], [9.382, 2.889, 17.906], [0.199, 4.496, 15.616], [5.565, 5.154, 15.243], [2.013, 0.767, 14.73], [3.186, 2.271, 11.323], [9.441, 4.323, 19.991], [4.557, 6.833, 15.879], [2.522, 5.87, 14.629], [2.854, 0.835, 16.324], [2.083, 4.12, 14.86], [1.418, 2.582, 18.232], [6.328, 0.812, 20.215], [5.864, 7.788, 16.466], [7.974, 0.89, 17.991], [6.479, 9.365, 11.152], [0.846, 2.282, 14.754], [8.143, 2.737, 14.7], [5.127, 7.98, 12.032], [8.171, 4.498, 16.375], [8.284, 5.926, 14.345]]}, "structure_after_r2SCAN": {"cell_angstrom": [10.5, 10.5, 29.0], "elements": "Si O Si O O Si Si O Si O O O O Si O Si O O O O Si O Si O O Si Si Si O O O O Si O O Si O O O Si O O O Si O Si O O O O O O O Si Si O O O O O O O Si Si Si O Si O O Si O O O Hf O O O Hf Hf O Hf O O O O O O O O O O Hf O O O Hf O O O Hf O O O O O Hf O O O Hf O Hf O Hf Hf O Hf O O O O O Hf Hf O Hf Hf O O O Hf O Hf Hf O O Hf O O O Hf O Hf Hf Nb O O Nb Nb O O O Nb O O Nb O O Nb O O O Ca O O O Ca O O", "tags": "0000110001101111111110100001111010101101010011010100110011100000000011001221112122121221222111111121221122212212212212111222111122122112212221111111111111111111111111111", "positions_angstrom": [[4.75, 7.036, 8.439], [2.42, 5.132, 5.694], [0.911, 1.338, 5.958], [9.968, 1.146, 5.189], [8.128, 0.879, 11.852], [7.374, 5.667, 9.085], [4.015, 5.354, 6.071], [6.361, 6.863, 8.649], [9.177, 10.267, 5.622], [0.027, 8.195, 9.904], [5.479, 1.078, 11.959], [8.077, 5.046, 7.792], [1.466, 4.26, 12.276], [3.885, 0.908, 11.826], [6.562, 4.566, 10.016], [0.084, 8.491, 11.523], [2.835, 4.498, 10.2], [9.298, 7.641, 12.11], [4.431, 0.305, 8.903], [2.198, 8.98, 8.903], [1.627, 4.695, 9.19], [4.184, 5.686, 7.68], [3.617, 9.49, 9.499], [8.884, 2.545, 7.904], [4.571, 6.675, 5.283], [6.017, 2.934, 6.046], [1.333, 4.062, 6.287], [6.742, 0.412, 11.152], [1.417, 7.97, 12.286], [6.916, 6.224, 11.941], [3.272, 0.582, 13.306], [9.097, 10.41, 7.262], [0.067, 3.906, 11.496], [2.568, 8.235, 5.302], [3.331, 3.422, 13.443], [8.727, 3.839, 6.931], [10.436, 10.096, 11.831], [6.804, 1.22, 9.696], [7.56, 3.459, 5.842], [8.582, 6.297, 11.595], [10.188, 4.301, 6.294], [6.767, 3.799, 12.698], [1.618, 2.688, 5.452], [0.97, 7.788, 8.655], [1.44, 6.268, 8.792], [9.631, 0.91, 11.296], [4.386, 8.223, 7.379], [10.262, 2.333, 11.775], [6.209, 0.022, 7.298], [9.717, 0.796, 9.69], [0.701, 8.116, 7.12], [10.209, 9.089, 5.102], [0.264, 4.153, 9.905], [3.112, 3.851, 11.748], [6.171, 10.5, 5.668], [0.667, 1.459, 7.558], [8.548, 6.309, 9.975], [4.539, 4.857, 11.809], [4.288, 7.899, 9.772], [5.818, 1.536, 5.207], [7.659, 10.104, 5.092], [1.819, 3.884, 7.808], [4.148, 8.184, 5.756], [5.887, 1.155, 8.408], [1.2, 8.951, 5.816], [4.926, 4.071, 5.654], [9.696, 1.158, 8.148], [5.078, 9.391, 5.167], [9.384, 4.914, 11.994], [6.122, 4.766, 11.578], [1.77, 10.483, 5.828], [5.759, 2.565, 7.617], [1.46, 7.849, 20.039], [4.3, 2.603, 23.279], [0.299, 9.606, 21.691], [6.759, 4.392, 20.066], [3.904, 2.282, 18.565], [5.583, 9.493, 19.565], [6.965, 7.852, 22.176], [1.39, 9.548, 18.041], [4.302, 6.101, 23.278], [3.156, 0.853, 23.701], [9.542, 0.784, 19.398], [5.598, 7.851, 23.649], [0.379, 7.071, 14.936], [0.301, 6.105, 21.691], [5.55, 9.605, 21.693], [1.657, 6.095, 18.16], [0.346, 4.352, 23.646], [8.075, 2.602, 21.888], [8.078, 6.103, 21.886], [2.796, 4.289, 18.306], [4.242, 7.769, 19.652], [9.475, 8.031, 19.319], [4.24, 4.453, 19.706], [5.377, 6.11, 19.52], [9.723, 0.99, 16.118], [1.551, 0.856, 20.03], [8.406, 4.353, 23.699], [0.183, 6.105, 19.519], [5.547, 2.604, 21.692], [3.158, 7.854, 23.7], [2.99, 3.862, 16.292], [9.472, 5.976, 17.804], [0.296, 2.602, 21.688], [9.551, 2.602, 23.276], [3.155, 4.353, 23.704], [6.983, 9.517, 18.128], [5.597, 4.352, 23.648], [9.554, 9.602, 23.279], [6.744, 2.828, 18.016], [9.55, 6.102, 23.276], [0.349, 0.854, 23.648], [8.038, 4.381, 18.336], [1.714, 4.353, 22.175], [2.828, 9.604, 21.889], [2.574, 0.842, 18.155], [5.55, 6.102, 21.691], [6.84, 6.046, 18.112], [6.75, 7.787, 20.034], [1.481, 4.335, 19.998], [8.408, 0.855, 23.703], [4.302, 9.603, 23.278], [6.964, 0.853, 22.178], [4.202, 7.759, 14.006], [0.17, 9.643, 19.625], [7.89, 7.758, 18.061], [1.204, 9.632, 14.624], [2.825, 2.604, 21.89], [2.828, 6.102, 21.889], [5.533, 2.719, 19.575], [5.598, 0.854, 23.65], [1.714, 0.852, 22.174], [2.753, 7.91, 18.265], [4.145, 6.075, 17.665], [8.076, 9.603, 21.895], [1.716, 7.853, 22.175], [3.959, 9.922, 18.491], [8.407, 7.85, 23.702], [0.348, 7.854, 23.647], [6.964, 4.353, 22.175], [8.664, 7.834, 16.236], [2.092, 7.838, 14.182], [0.079, 2.606, 19.518], [9.666, 2.74, 15.763], [2.962, 7.926, 16.237], [3.497, 9.99, 11.07], [9.493, 6.245, 15.726], [7.199, 4.425, 14.475], [9.394, 2.913, 17.743], [0.244, 4.511, 15.49], [5.614, 5.175, 15.099], [1.953, 0.755, 14.602], [3.248, 2.261, 11.226], [9.464, 4.372, 19.817], [4.611, 6.845, 15.731], [2.614, 5.882, 14.488], [2.852, 0.862, 16.158], [2.143, 4.137, 14.716], [1.429, 2.632, 18.042], [6.356, 0.867, 20.014], [5.913, 7.806, 16.333], [7.987, 0.94, 17.755], [6.558, 9.356, 11.067], [0.882, 2.344, 14.587], [8.155, 2.686, 14.634], [5.217, 7.975, 11.956], [8.211, 4.526, 16.212], [8.314, 5.897, 14.17]]}, "run_times": ["melt and quench of 2 cells with the learned potential PET-MAD, 64 runs (169 atoms): 3,051 to 6,367 s each on 4 vCPUs (AMD EPYC).", "r²SCAN relaxation, 128 runs (169 atoms): 98 to 828 s each on 16 vCPUs (AMD EPYC, Intel Xeon).", "HSE06 single point, 3 runs (169 atoms): 492 to 898 s each on 16 vCPUs (AMD EPYC, Intel Xeon)."]}